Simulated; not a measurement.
{"formula": "CaCuN", "space_group": "C2/c", "property": "orbital make-up of the electronic states", "method": {"name": "r²SCAN, with Löwdin's projections of the states", "program": "our DFT code", "known_error": "In our tests on 61 crystals, our DFT code and VASP agreed within 0.05 eV on a centre and 1 point on a share nine times in ten, but another choice of orbitals often changes a share by 10 to 60% of itself, and typically moves a centre by 0.1 eV, or by 0.3 for an early metal's d and 0.7 for a metal's p."}, "notes": ["Our DFT code projects the states on free atoms' orbitals, made orthogonal by Löwdin's method, and our own script averages over energy, so counts and shares are approximate.", "A shell's centre is the mean energy of the middle 80% of its filled states, over all its element's atoms, and its marks are the means around their 10% and 90% points. Its count includes its share of the bonds, so a formally empty shell has one too.", "What a shell has below the lowest energy that is counted, as in the 2s bands of N, O and F, is left out, so its count can be short.", "Energies are from the valence-band top, and states are counted down to −12 eV. A shell may have gaps between its marks, so its centre is a mean and needn't be a level. Weight in a distant band can pull a mark far out, and the centre too.", "The shares of the highest filled and the lowest empty state are means over any states that are degenerate with them. Those within 0.3 eV can differ, since a flatter band nearby can outweigh that state.", "The empty d shell of Ca is projected on for the shares, and not for the counts.", "The d shell of Ca is wide enough to take in part of the neighbours' states, so its weight in the filled states can be too high."], "caution": "Some of these results are doubtful; see the notes after them.", "structure": {"cell": {"a": 13.319, "b": 5.149, "c": 8.356, "beta": 104.31}, "sites": [["Ca", "4e", 0, 0.257, 0.25], ["Ca", "8f", 0.169, 0.2389, 0.6232], ["Cu", "4c", 0.25, 0.25, 0], ["Cu", "8f", 0.0676, 0.26, 0.9213], ["N", "4a", 0, 0, 0], ["N", "8f", 0.1634, 0.4973, 0.3735]], "relaxed_in": "r²SCAN", "starting_structure": "a guess, made by putting other elements into another crystal's structure, and relaxing or resizing it with learned potentials"}, "values": {"filled_shells": {"Cu 3d": {"electrons_per_atom": 9.6, "centre_eV": -2.91, "lower_mark_eV": -4.4, "upper_mark_eV": -1.3}, "N 2p": {"electrons_per_atom": 4.7, "centre_eV": -2.85, "lower_mark_eV": -5.1, "upper_mark_eV": -0.5}}, "shares_within_0.3_eV_of_the_valence_band_top_percent": {"N 2p": 43, "Cu 3d": 42, "Ca 3d": 8, "the rest": 6}, "shares_within_0.3_eV_of_the_conduction_band_bottom_percent": {"Ca 3d": 48, "N 2p": 7, "Cu 3d": 3, "the rest": 42}, "shares_of_the_highest_filled_state_percent": {"Cu 3d": 49, "N 2p": 36, "Ca 3d": 2, "the rest": 12}, "shares_of_the_lowest_empty_state_percent": {"Ca 3d": 47, "N 2p": 3, "Cu 3d": 1, "the rest": 50}}, "ground_state": {"method": "r²SCAN", "program": "our DFT code", "energy_above_hull_meV_per_atom": 27, "magnetic_order": "none"}, "notes_on_the_results": {"notes": ["The rest of the states lies in shells that aren't named, such as most elements' outer s, or in no orbital, as between the atoms. At the conduction-band bottom it is so large that the named shells are a poor description. Most metals' empty p shells aren't projected on, so their neighbours' counts and shares take in part of that weight.", "The remaining notes are on the crystal's structure and ground state.", "The crystal lies 27 meV per atom above another structure of this formula, one from Alexandria in space group P4_2/mmc.", "At its size, the gap in r²SCAN is typically 20 to 40% too narrow, by our tests, and can be under half the real one."]}, "run_times": {"this_property": ["Our DFT code, r²SCAN single point with density of states, 2 runs (18 atoms, 144 k-points, 1,008-point k-mesh for the density of states): 54 s each on 16 vCPUs (AMD EPYC).", "Of these, the runs added for the analysis of the shells (methods run: r²SCAN) used 14 vCPU-minutes.", "Of these, the runs added for the analysis of the band edges (methods run: r²SCAN) used 14 vCPU-minutes.", "A calculation may also rest on runs that weren't added for it."]}}